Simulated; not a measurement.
{"material": "amorphous SiO₂/largely crystalline HfO₂ with an oxide layer of Ce, at 3.6×10¹⁴ cations/cm²", "family": "thinner and thicker dipole layers between amorphous silica and largely crystalline hafnia", "design": {"dopant": "Ce", "codopant": null, "share": 50, "cations": 4}, "added_cations_1e14_per_cm2": {"Ce": 3.63}, "method": "Learned potentials made this structure. NEP89 quenched the two films, and PET-MAD relaxed them, and then, with every mass set to 25 u, melted the middle of the stack at 5000 K, held it at 3200 K for 4.5 ps, cooled it to 1400 K in 9 ps and then to 100 K, and relaxed it. r²SCAN at 500 eV (PAW, Γ point, dipole correction) then relaxed it for up to 12 steps, towards 0.12 eV/Å. Atoms tagged 0 stayed where the potentials put them, and those tagged 2 moved as one body. The undoped stacks' and crystalline oxides' values were calculated beforehand in the DFT code, with the same PAW files. A threshold shift is the vacuum step of a blank, which is the same stack with a layer of HfO₂, less this stack's. The blank's layer has as many cations as this one. What HSE06 adds to the blank is taken from a blank with eight. No cell was tested for whether bonds still join the silica to the hafnia.", "check_against_measurements": "At this dose the method failed its check. With La, Al and Y, mean shifts from the blank were 0.165 V off, where predicting no shift gives 0.166, though the three came out in the measured order. From the stack with no layer, which wasn't the check's zero, they were 0.05 V off. The measured values were interpolated or scaled from other doses, and the other elements and quantities are unchecked at this one. No measured shift was compared for Ce.", "limits": "There is no silicon channel, gate metal or fixed charge, and the layer was put at the interface by hand. The potentials have no explicit long-range electrostatics. PET-MAD's energies favour large dipoles more than r²SCAN's do, so it probably exaggerates differences between layers. The slab's free faces can set its gap. The melt's height is fixed by an assumed volume for each oxide, which the added thickness mostly repeats.", "note": "This is one small glass. Its step scatters from glass to glass by 0.6 to 1.2 V, depending on the layer, so only the mean of many is a prediction. A state's shares are as the DFT code divides it among the atoms, and another division would give other shares.", "zero_of_the_shifts": "The blank only adds HfO₂ to HfO₂, which should shift nothing, yet its vacuum step lies 0.21 ± 0.05 V from that of the stack with no layer, for an unknown cause. So the zero of these shifts is unsure by about that much, and those from the blank were mostly more negative than the measured ones.", "threshold_shift_of_all_cells_V": {"mean": -0.343, "standard_error": 0.061, "cells": 125, "mean_from_the_stack_with_no_layer": -0.133}, "r2SCAN": {"vacuum_step_hafnia_less_silica_eV": -0.913, "slab_gap_eV": 1.112, "highest_filled_state_shares": {"O": 0.95, "Si": 0.0, "Hf": 0.05, "Ce": 0.0}, "lowest_empty_state_shares": {"O": 0.04, "Si": 0.0, "Hf": 0.0, "Ce": 0.95}, "threshold_shift_V": -0.276, "largest_force_left_eV_per_angstrom": 0.087, "dopants": {"Ce": {"effective_coordination_number": 4.59, "oxygen_bond_angstrom": 2.208, "share_of_its_oxygens_on_Si": 0.2, "share_of_its_oxygens_on_Hf": 0.9}}, "Si_O_Si_bridges": 44, "oxygens_on_one_Si": 8, "O_O_bonds": 0}, "structure_from_the_learned_potentials": {"cell_angstrom": [10.5, 10.5, 28.0], "elements": "O O Si O O O O O O O Si O O O Si Si O O Si Si O O Si Si O O Si O Si Si O Si Si Si Si Si O Si Si O Si O Si O O O O O Si O O O O O O Si O O O O O O O Si O O Si O O O O O O Hf Hf Hf O O O Hf O O O O O Hf O O O Hf Hf Hf O O O Hf O O O O O Hf O O O O O O O Hf O O O O Hf O Hf O O Hf Hf O O O Hf O O O O O Hf O Hf Hf Hf Hf O Hf O O O Hf O Hf O Ce Ce Ce O O Ce O O O O O", "tags": "101000101101001011110110100000111000111111111010111100001000001000010111221122212111221111121222212112122121221211111212211122222221111211122221111111111111", "positions_angstrom": [[8.459, 8.789, 10.004], [10.096, 2.97, 6.077], [1.171, 9.716, 11.312], [10.276, 7.886, 8.2], [8.275, 9.634, 7.557], [0.673, 5.413, 7.319], [8.209, 4.561, 10.419], [6.567, 9.819, 5.412], [1.165, 6.283, 9.781], [1.029, 0.488, 12.26], [7.968, 6.648, 6.426], [6.1, 6.534, 13.606], [10.433, 0.871, 7.622], [6.603, 4.826, 8.418], [6.43, 7.21, 12.192], [10.237, 1.318, 6.067], [5.121, 3.108, 13.304], [8.504, 2.439, 12.697], [7.909, 1.409, 11.606], [2.293, 5.571, 10.726], [8.426, 7.992, 5.57], [3.808, 2.144, 11.142], [5.231, 2.663, 11.761], [3.906, 7.888, 7.976], [3.586, 6.555, 10.764], [9.047, 0.356, 5.443], [1.273, 0.52, 8.453], [5.052, 3.951, 6.597], [8.095, 9.594, 5.944], [8.754, 8.41, 8.509], [5.706, 3.876, 10.793], [3.891, 8.124, 10.907], [3.163, 2.661, 9.748], [2.573, 0.771, 5.913], [4.541, 2.48, 7.047], [5.128, 10.182, 6.077], [2.657, 8.993, 11.57], [9.839, 3.394, 12.66], [8.836, 8.946, 11.559], [7.876, 7.939, 12.364], [6.689, 4.935, 10.068], [5.223, 8.377, 11.857], [2.427, 6.123, 13.752], [2.707, 4.197, 9.992], [1.962, 5.447, 12.325], [2.347, 10.496, 7.348], [6.292, 1.418, 11.661], [4.578, 6.407, 7.827], [9.195, 3.361, 9.99], [10.384, 3.382, 11.101], [6.424, 6.363, 10.798], [8.431, 1.919, 10.137], [7.896, 7.128, 7.995], [5.435, 1.147, 6.759], [3.135, 2.264, 6.251], [9.962, 4.317, 7.039], [8.441, 10.445, 11.987], [4.354, 2.448, 8.654], [2.32, 7.533, 7.737], [6.473, 6.124, 6.069], [8.878, 5.3, 6.316], [1.109, 0.936, 5.232], [4.135, 8.629, 9.399], [0.96, 6.769, 8.213], [9.624, 3.639, 8.486], [4.681, 8.892, 6.962], [5.628, 5.337, 7.22], [1.877, 1.846, 9.194], [3.78, 10.468, 5.153], [10.437, 8.701, 11.725], [0.39, 2.831, 13.742], [1.029, 9.998, 9.698], [5.757, 5.621, 20.836], [7.011, 2.119, 22.418], [1.306, 1.079, 14.163], [8.478, 3.484, 17.573], [8.48, 5.623, 21.023], [5.757, 2.12, 20.835], [5.719, 0.37, 22.792], [5.67, 5.763, 18.619], [5.718, 7.376, 22.792], [3.302, 0.979, 13.596], [1.189, 5.365, 16.769], [2.107, 9.573, 14.716], [0.465, 3.872, 22.784], [9.596, 7.371, 21.31], [2.425, 2.433, 15.538], [1.764, 8.438, 17.291], [8.493, 3.743, 15.641], [4.396, 2.117, 14.866], [8.071, 7.485, 17.286], [7.014, 9.118, 22.418], [6.834, 4.084, 18.51], [3.232, 2.122, 21.032], [5.76, 9.116, 20.834], [9.594, 3.871, 21.31], [0.465, 0.371, 22.785], [9.314, 7.355, 15.456], [8.481, 9.12, 21.024], [10.233, 7.306, 19.155], [7.288, 1.744, 17.682], [4.344, 7.374, 21.322], [7.17, 7.056, 18.944], [8.161, 7.369, 22.84], [2.906, 3.871, 22.844], [4.476, 3.955, 19.258], [5.718, 3.874, 22.793], [9.17, 5.52, 17.472], [8.159, 3.871, 22.836], [1.756, 9.12, 22.417], [1.825, 3.613, 18.46], [0.464, 7.371, 22.785], [4.226, 5.544, 17.074], [10.001, 2.031, 17.185], [0.353, 5.43, 18.604], [3.225, 5.083, 14.774], [0.747, 1.908, 18.756], [0.507, 5.615, 20.828], [4.66, 0.5, 19.006], [1.758, 5.619, 22.416], [7.013, 5.621, 22.417], [9.742, 9.018, 17.226], [1.88, 0.269, 18.572], [7.211, 9.287, 16.874], [9.595, 0.372, 21.312], [3.229, 9.124, 21.032], [2.905, 0.372, 22.847], [3.23, 5.623, 21.03], [0.504, 2.119, 20.83], [8.161, 0.37, 22.839], [4.346, 0.372, 21.323], [9.812, 0.342, 19.198], [0.594, 8.528, 15.602], [0.524, 9.215, 18.76], [5.517, 2.362, 18.593], [4.346, 3.874, 21.32], [4.354, 7.422, 19.127], [4.928, 6.447, 15.307], [10.292, 10.422, 15.071], [0.506, 9.116, 20.83], [8.478, 2.12, 21.023], [1.758, 2.121, 22.416], [2.904, 7.371, 22.845], [2.826, 4.113, 16.763], [1.131, 6.815, 14.444], [4.112, 9.483, 14.006], [4.014, 9.173, 18.028], [9.811, 5.312, 15.11], [5.296, 0.399, 15.127], [9.816, 3.752, 19.19], [8.536, 0.316, 16.571], [4.508, 8.284, 15.961], [3.576, 7.264, 13.692], [9.459, 4.9, 13.084], [4.632, 2.821, 16.802], [6.566, 6.352, 16.522]]}, "structure_after_r2SCAN": {"cell_angstrom": [10.5, 10.5, 28.0], "elements": "O O Si O O O O O O O Si O O O Si Si O O Si Si O O Si Si O O Si O Si Si O Si Si Si Si Si O Si Si O Si O Si O O O O O Si O O O O O O Si O O O O O O O Si O O Si O O O O O O Hf Hf Hf O O O Hf O O O O O Hf O O O Hf Hf Hf O O O Hf O O O O O Hf O O O O O O O Hf O O O O Hf O Hf O O Hf Hf O O O Hf O O O O O Hf O Hf Hf Hf Hf O Hf O O O Hf O Hf O Ce Ce Ce O O Ce O O O O O", "tags": "101000101101001011110110100000111000111111111010111100001000001000010111221122212111221111121222212112122121221211111212211122222221111211122221111111111111", "positions_angstrom": [[8.419, 8.775, 9.998], [10.096, 2.97, 6.077], [1.13, 9.68, 11.277], [10.276, 7.886, 8.2], [8.275, 9.634, 7.557], [0.673, 5.413, 7.319], [8.174, 4.466, 10.421], [6.567, 9.819, 5.412], [1.134, 6.286, 9.777], [0.981, 0.455, 12.211], [7.968, 6.648, 6.426], [6.039, 6.464, 13.562], [10.433, 0.871, 7.622], [6.603, 4.826, 8.418], [6.396, 7.165, 12.173], [10.237, 1.318, 6.067], [5.079, 3.067, 13.244], [8.417, 2.395, 12.611], [7.84, 1.356, 11.521], [2.263, 5.543, 10.682], [8.426, 7.992, 5.57], [3.747, 2.142, 11.117], [5.188, 2.64, 11.696], [3.906, 7.888, 7.976], [3.555, 6.525, 10.744], [9.047, 0.356, 5.443], [1.273, 0.52, 8.453], [5.052, 3.951, 6.597], [8.095, 9.594, 5.944], [8.754, 8.41, 8.509], [5.649, 3.874, 10.758], [3.854, 8.091, 10.892], [3.137, 2.662, 9.714], [2.573, 0.771, 5.913], [4.541, 2.48, 7.047], [5.128, 10.182, 6.077], [2.612, 8.945, 11.559], [9.777, 3.307, 12.586], [8.79, 8.915, 11.551], [7.833, 7.911, 12.371], [6.678, 4.902, 10.059], [5.18, 8.328, 11.852], [2.329, 6.02, 13.692], [2.686, 4.201, 9.909], [1.898, 5.355, 12.258], [2.347, 10.496, 7.348], [6.224, 1.384, 11.555], [4.578, 6.407, 7.827], [9.159, 3.279, 9.952], [10.356, 3.25, 11.051], [6.43, 6.337, 10.776], [8.39, 1.835, 10.056], [7.896, 7.128, 7.995], [5.435, 1.147, 6.759], [3.135, 2.264, 6.251], [9.962, 4.317, 7.039], [8.359, 10.404, 11.976], [4.354, 2.448, 8.654], [2.32, 7.533, 7.737], [6.473, 6.124, 6.069], [8.878, 5.3, 6.316], [1.109, 0.936, 5.232], [4.13, 8.624, 9.403], [0.96, 6.769, 8.213], [9.624, 3.639, 8.486], [4.681, 8.892, 6.962], [5.628, 5.337, 7.22], [1.853, 1.851, 9.175], [3.78, 10.468, 5.153], [10.394, 8.672, 11.702], [0.275, 2.758, 13.72], [1.025, 9.97, 9.67], [5.479, 5.455, 20.627], [6.734, 1.953, 22.208], [1.199, 0.992, 14.135], [8.229, 3.294, 17.332], [8.202, 5.457, 20.813], [5.48, 1.954, 20.626], [5.442, 0.204, 22.583], [5.524, 5.622, 18.454], [5.44, 7.21, 22.582], [3.202, 0.871, 13.525], [1.022, 5.208, 16.645], [2.05, 9.537, 14.797], [0.187, 3.706, 22.575], [9.318, 7.206, 21.101], [2.295, 2.296, 15.488], [1.559, 8.235, 17.206], [8.251, 3.641, 15.423], [4.293, 2.042, 14.734], [8.003, 7.33, 17.254], [6.736, 8.952, 22.208], [6.637, 3.9, 18.398], [2.954, 1.956, 20.822], [5.482, 8.951, 20.625], [9.317, 3.706, 21.1], [0.188, 0.205, 22.575], [9.193, 7.226, 15.366], [8.204, 8.955, 20.814], [9.848, 7.172, 18.873], [7.04, 1.571, 17.413], [4.066, 7.208, 21.113], [6.963, 6.956, 18.843], [7.884, 7.204, 22.631], [2.629, 3.706, 22.635], [4.197, 3.778, 19.012], [5.441, 3.708, 22.583], [8.955, 5.324, 17.284], [7.881, 3.706, 22.627], [1.479, 8.954, 22.208], [1.562, 3.452, 18.329], [0.187, 7.205, 22.575], [4.073, 5.446, 16.947], [9.728, 1.84, 16.944], [0.11, 5.249, 18.429], [3.092, 4.948, 14.691], [0.454, 1.756, 18.546], [0.23, 5.45, 20.619], [4.393, 0.342, 18.786], [1.48, 5.453, 22.207], [6.736, 5.456, 22.208], [9.564, 9.01, 17.002], [1.625, 0.128, 18.358], [7.065, 9.081, 16.686], [9.317, 0.206, 21.102], [2.952, 8.958, 20.822], [2.628, 0.206, 22.637], [2.953, 5.457, 20.821], [0.227, 1.954, 20.62], [7.883, 0.204, 22.63], [4.068, 0.206, 21.114], [9.574, 0.206, 19.03], [0.431, 8.428, 15.456], [0.264, 9.099, 18.583], [5.332, 2.205, 18.429], [4.068, 3.708, 21.111], [4.104, 7.248, 18.945], [4.825, 6.326, 15.234], [10.134, 10.263, 14.814], [0.229, 8.951, 20.62], [8.2, 1.955, 20.814], [1.481, 1.955, 22.207], [2.626, 7.206, 22.636], [2.705, 3.965, 16.733], [1.024, 6.737, 14.34], [4.021, 9.394, 13.961], [3.703, 9.006, 17.894], [9.681, 5.181, 14.986], [5.277, 0.353, 14.976], [9.558, 3.561, 18.971], [8.215, 0.147, 16.191], [4.402, 8.183, 15.89], [3.488, 7.157, 13.639], [9.422, 4.835, 12.951], [4.514, 2.725, 16.637], [6.444, 6.215, 16.452]]}, "run_times": ["melt and quench of 2 cells with the learned potential PET-MAD, 64 runs (156 atoms): 2,606 to 5,207 s each on 4 vCPUs (AMD EPYC, Intel Xeon).", "r²SCAN relaxation, 128 runs (156 atoms): 310 to 4,120 s each on 16 vCPUs (AMD EPYC, Intel Xeon).", "HSE06 single point, 4 runs (156 atoms): 414 to 1,351 s each on 16 vCPUs (AMD EPYC)."]}